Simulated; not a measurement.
{"formula": "K2SnCl6", "space_group": "P4/mnc", "property": "infrared spectrum", "method": {"name": "r²SCAN+rVV10, from the harmonic vibrations at Γ and the Born charges, with the response to a field in r²SCAN", "program": "dft", "known_error": "In our tests of r²SCAN on 200 measured infrared and Raman lines of 41 crystals, half of the frequencies were within 1.6% and nine in ten within 7%, soft ones worst, but no intensity was compared with a measurement."}, "notes": ["By symmetry, the optical modes are 3A1g + 3B1g + 2B2g + 6Eg, seen in Raman spectra alone; 3A2u + 9Eu, seen in infrared spectra alone; and 3A1u + 4A2g + 2B1u + B2u, seen in neither.", "Only a few kinds of bond are examined in naming a mode's motion, so it may also stretch others.", "The lines are at their harmonic, transverse frequencies, and a negative one is imaginary. Stability away from Γ wasn't calculated. Intensities are areas, averaged over directions and for a mole of the formula as it's written. A relative one has the largest as 100, and is null where symmetry forbids the line. Brackets give the direction of the field that is absorbed. Only the main shares of the kinetic energy are given.", "The values leave out spin–orbit coupling.", "The remaining notes are on the crystal's structure and ground state.", "The gap of a halide in r²SCAN+rVV10 is typically 25 to 35% too narrow, by our tests."], "values": {"infrared_active_lines": 12, "strongest_line_cm-1": null, "as_calculated_for_the_unstable_structure": {"strongest_line_cm-1": 314, "its_intensity_km_per_mol": 340, "total_intensity_km_per_mol": 1072, "highest_polar_longitudinal_frequency_cm-1": 338, "lines": [{"frequency_cm-1": -22, "symmetry": "Eg", "relative_intensity": null, "raman_active": true, "kinetic_energy": "Cl 70%, K 30%", "motion": "turns SnCl₆ groups"}, {"frequency_cm-1": 41, "symmetry": "Eu (⊥ c)", "relative_intensity": 6, "raman_active": false, "kinetic_energy": "K 36%, Cl 34%, Sn 30%", "motion": "shifts SnCl₆ groups"}, {"frequency_cm-1": 41, "symmetry": "A2g", "relative_intensity": null, "raman_active": false, "kinetic_energy": "Cl 85%, K 15%", "motion": "turns SnCl₆ groups"}, {"frequency_cm-1": 56, "symmetry": "Eg", "relative_intensity": null, "raman_active": true, "kinetic_energy": "K 67%, Cl 33%"}, {"frequency_cm-1": 59, "symmetry": "Eu (⊥ c)", "relative_intensity": 18, "raman_active": false, "kinetic_energy": "K 52%, Cl 33%, Sn 15%"}, {"frequency_cm-1": 64, "symmetry": "B1u", "relative_intensity": null, "raman_active": false, "kinetic_energy": "K 69%, Cl 31%"}, {"frequency_cm-1": 66, "symmetry": "A1g", "relative_intensity": null, "raman_active": true, "kinetic_energy": "Cl 100%", "motion": "turns SnCl₆ groups"}, {"frequency_cm-1": 75, "symmetry": "A1u", "relative_intensity": null, "raman_active": false, "kinetic_energy": "Sn 51%, Cl 49%", "motion": "shifts SnCl₆ groups"}, {"frequency_cm-1": 80, "symmetry": "Eg", "relative_intensity": null, "raman_active": true, "kinetic_energy": "Cl 82%, K 18%", "motion": "turns SnCl₆ groups"}, {"frequency_cm-1": 93, "symmetry": "B1g", "relative_intensity": null, "raman_active": true, "kinetic_energy": "K 97%"}, {"frequency_cm-1": 94, "symmetry": "Eu (⊥ c)", "relative_intensity": 19, "raman_active": false, "kinetic_energy": "K 71%, Cl 24%"}, {"frequency_cm-1": 95, "symmetry": "Eg", "relative_intensity": null, "raman_active": true, "kinetic_energy": "K 82%, Cl 18%"}, {"frequency_cm-1": 100, "symmetry": "A2u (∥ c)", "relative_intensity": 20, "raman_active": false, "kinetic_energy": "K 78%"}, {"frequency_cm-1": 115, "symmetry": "Eu (⊥ c)", "relative_intensity": 1, "raman_active": false, "kinetic_energy": "Cl 89%", "motion": "bends SnCl₆ groups"}, {"frequency_cm-1": 118, "symmetry": "Eu (⊥ c)", "relative_intensity": 0, "raman_active": false, "kinetic_energy": "Cl 92%", "motion": "bends SnCl₆ groups"}, {"frequency_cm-1": 123, "symmetry": "B2u", "relative_intensity": null, "raman_active": false, "kinetic_energy": "Cl 100%", "motion": "bends SnCl₆ groups"}, {"frequency_cm-1": 129, "symmetry": "A2g", "relative_intensity": null, "raman_active": false, "kinetic_energy": "K 83%, Cl 17%"}, {"frequency_cm-1": 137, "symmetry": "B1u", "relative_intensity": null, "raman_active": false, "kinetic_energy": "Cl 69%, K 31%", "motion": "bends SnCl₆ groups"}, {"frequency_cm-1": 158, "symmetry": "Eg", "relative_intensity": null, "raman_active": true, "kinetic_energy": "Cl 100%", "motion": "bends SnCl₆ groups"}, {"frequency_cm-1": 163, "symmetry": "Eu (⊥ c)", "relative_intensity": 32, "raman_active": false, "kinetic_energy": "Cl 66%, Sn 33%", "motion": "bends SnCl₆ groups"}, {"frequency_cm-1": 168, "symmetry": "Eu (⊥ c)", "relative_intensity": 25, "raman_active": false, "kinetic_energy": "Cl 66%, Sn 29%", "motion": "bends SnCl₆ groups"}, {"frequency_cm-1": 170, "symmetry": "A2u (∥ c)", "relative_intensity": 36, "raman_active": false, "kinetic_energy": "Cl 67%, Sn 30%", "motion": "bends SnCl₆ groups"}, {"frequency_cm-1": 172, "symmetry": "Eg", "relative_intensity": null, "raman_active": true, "kinetic_energy": "Cl 97%", "motion": "bends SnCl₆ groups"}, {"frequency_cm-1": 172, "symmetry": "B2g", "relative_intensity": null, "raman_active": true, "kinetic_energy": "Cl 100%", "motion": "bends SnCl₆ groups"}, {"frequency_cm-1": 172, "symmetry": "B1g", "relative_intensity": null, "raman_active": true, "kinetic_energy": "Cl 97%", "motion": "bends SnCl₆ groups"}, {"frequency_cm-1": 175, "symmetry": "A1u", "relative_intensity": null, "raman_active": false, "kinetic_energy": "Cl 80%, Sn 20%", "motion": "bends SnCl₆ groups"}, {"frequency_cm-1": 243, "symmetry": "A1g", "relative_intensity": null, "raman_active": true, "kinetic_energy": "Cl 100%", "motion": "stretches Sn–Cl antisymmetrically"}, {"frequency_cm-1": 246, "symmetry": "B1g", "relative_intensity": null, "raman_active": true, "kinetic_energy": "Cl 100%", "motion": "stretches Sn–Cl antisymmetrically"}, {"frequency_cm-1": 246, "symmetry": "B2g", "relative_intensity": null, "raman_active": true, "kinetic_energy": "Cl 100%", "motion": "stretches Sn–Cl antisymmetrically"}, {"frequency_cm-1": 277, "symmetry": "A2g", "relative_intensity": null, "raman_active": false, "kinetic_energy": "Cl 98%", "motion": "stretches Sn–Cl antisymmetrically"}, {"frequency_cm-1": 305, "symmetry": "A2u (∥ c)", "relative_intensity": 52, "raman_active": false, "kinetic_energy": "Cl 73%, Sn 27%", "motion": "stretches Sn–Cl antisymmetrically"}, {"frequency_cm-1": 308, "symmetry": "A2g", "relative_intensity": null, "raman_active": false, "kinetic_energy": "Cl 100%", "motion": "stretches Sn–Cl symmetrically"}, {"frequency_cm-1": 310, "symmetry": "A1u", "relative_intensity": null, "raman_active": false, "kinetic_energy": "Cl 71%, Sn 29%", "motion": "stretches Sn–Cl antisymmetrically"}, {"frequency_cm-1": 314, "symmetry": "A1g", "relative_intensity": null, "raman_active": true, "kinetic_energy": "Cl 100%", "motion": "stretches Sn–Cl symmetrically"}, {"frequency_cm-1": 314, "symmetry": "Eu (⊥ c)", "relative_intensity": 100, "raman_active": false, "kinetic_energy": "Cl 72%, Sn 28%", "motion": "stretches Sn–Cl antisymmetrically"}, {"frequency_cm-1": 315, "symmetry": "Eu (⊥ c)", "relative_intensity": 6, "raman_active": false, "kinetic_energy": "Cl 72%, Sn 28%", "motion": "stretches Sn–Cl antisymmetrically"}]}}, "structure": {"cell": {"a": 6.876, "c": 10.22}, "sites": [["K", "4d", 0, 0.5, 0.25], ["Sn", "2a", 0, 0, 0], ["Cl", "4e", 0, 0, 0.24], ["Cl", "8h", 0.2028, 0.2907, 0]], "relaxed_in": "r²SCAN+rVV10", "starting_structure": "a measured one from the Crystallography Open Database"}, "ground_state": {"method": "r²SCAN+rVV10", "program": "dft", "energy_above_hull_meV_per_atom": 0, "magnetic_order": "none"}, "notes_on_the_results": {"notes": ["No line or strength counts as a value, since the structure is unstable.", "The Born charges, as means over directions and each element's atoms, are 1.23 for K, 3.51 for Sn and −0.99 for Cl. A line's dipole needn't follow from the mean Born charges, since their principal values run from −1.46 to −0.75 for Cl.", "An imaginary frequency means that in r²SCAN+rVV10 the crystal would distort along that vibration. Moving the atoms along the vibration at 22i cm⁻¹ would lower the space group to C2/c or P2_1/c, or further, depending on how its components are combined."]}, "run_times": {"this_property": ["r²SCAN+rVV10 finite-difference Γ-point phonons with their ground state (18 atoms, 36 k-points): 69 s on 16 vCPUs (AMD EPYC).", "r²SCAN DFPT permittivity and Born charges with their ground state (18 atoms, 36 k-points, further k-points of its own for the field's response): 17 s on 16 vCPUs (AMD EPYC).", "Together these used 23 vCPU-minutes."]}}